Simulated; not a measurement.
{"formula": "AgAl2Se4", "space_group": "I-4", "property": "relaxed structure and formation energy", "method": {"name": "r²SCAN+rVV10", "program": "dft"}, "notes": ["A learned potential took the relaxation's first steps, and DFT finished it. No distortion of lower symmetry was looked for, except any that an order of spins or orbitals brings, so the crystal may be unstable against one.", "The hull is built from a list of measured and predicted phases of these elements, in the same method. Most of those were relaxed by a learned potential and then loosely by DFT, which in a few left the potential's cell as it was.", "In our tests the cohesive energies of 22 transition metals missed by 0.4 eV per atom on average, and a compound carries its elements' errors in proportion.", "The states at the Fermi level are averaged over about 0.1 eV.", "A label such as Al1 counts that element's sites, in the structure's order.", "The formation energy is relative to fcc Ag, fcc Al and trigonal Se.", "Our list of phases has no other structure of this formula, so none was compared."], "caution": "Some of these results are doubtful; see the notes after them.", "structure": {"cell": {"a": 5.895, "c": 10.08}, "sites": [["Ag", "2a", 0, 0, 0], ["Al", "2b", 0, 0, 0.5], ["Al", "2c", 0, 0.5, 0.25], ["Se", "8g", 0.2365, 0.2316, 0.3642]], "relaxed_in": "r²SCAN+rVV10", "before_relaxation": {"source": "a calculated one from the Alexandria database", "space_group": "I-4", "cell": {"a": 5.981, "c": 10.285}, "sites": [["Ag", "2a", 0, 0, 0], ["Al", "2b", 0, 0, 0.5], ["Al", "2c", 0, 0.5, 0.25], ["Se", "8g", 0.2335, 0.2337, 0.3653]]}}, "values": {"formation_energy_eV_per_atom": -0.666, "energy_above_hull_meV_per_atom": 96, "cohesive_energy_eV_per_atom": 3.73, "band_gap_eV": 0.0, "states_at_fermi_level_per_eV_per_atom": 0.52, "unenhanced_sommerfeld_coefficient_mJ_per_K2_per_mol_of_atoms": 1.22, "density_g_per_cm3": 4.53, "volume_Å3_per_atom": 25.02, "magnetic_order": "ferromagnetic", "kind_of_order_is_decided_in_this_method": false, "net_moment_μB_per_formula_unit": 0.87, "dimensions_of_bonding": 3, "is_polar": false, "nearest_neighbours_Å": {"Al–Se": 2.38, "Ag–Se": 2.61}, "neighbours": {"Ag": "4 Se at 2.61 Å [AgSe₄ tetrahedron, angles 106 to 117°]", "Al1": "4 Se at 2.38 Å [AlSe₄ tetrahedron]", "Al2": "4 Se at 2.40 Å [AlSe₄ tetrahedron, angles 103 to 123°]", "Se": "2 Al at 2.38 and 2.40 Å and 1 Ag at 2.61 Å"}, "shortest_distances_of_other_pairs_Å": {"Ag–Al": 3.88, "Al–Al": 3.88}, "lowest_mixture_of_other_formulas": [{"formula": "AgAlSe2", "space_group": "I-42d", "share_of_atoms": 0.571, "formation_energy_eV_per_atom": -0.712, "structure_is_from": "the Materials Project"}, {"formula": "Al2Se3", "space_group": "Pnma", "share_of_atoms": 0.357, "formation_energy_eV_per_atom": -0.996, "structure_is_by_analogy": true}, {"formula": "Se", "share_of_atoms": 0.071}], "energy_above_that_mixture_meV_per_atom": 96}, "notes_on_the_results": {"notes": ["Through its 4 Se, Ag shares corners with 8 Al. Through its 4 Se, each Al shares corners with 4 Ag and 4 Al (Al–Se–Al 108°).", "The Al₂Se₃ in the mixture lies 5 meV per atom below a measured form, which is in space group Cc (COD 2310488).", "The magnetic order is undecided, since a rougher run with opposed spins, which are slight within the atomic spheres, ended near or below parallel spins and wasn't followed up. DFT often gives a metal weak moments that the real one lacks, so this one's may not be real."], "on_the_method": {"known_error": "On compounds with a large volume per atom in our tests, it missed measured formation enthalpies by 0.06 eV per atom and volumes by 1.7% on average. Its competing phases and elements may have used any of our builds. Put on one zero, their energies agreed within 0.13 meV per atom in nine of ten, but about one magnetic run in fifty ended in another state."}}, "run_times": {"relaxation_and_ground_state": ["The learned potential PET-MAD, first guess at the structure, which DFT may not use (7 atoms): 11 s on 4 vCPUs (AMD EPYC).", "r²SCAN+rVV10 single point, 6 runs (7 atoms): from 11 s (4×4×4 k-mesh, spin-polarised) to 23 s (576 k-points) on 4 vCPUs (AMD EPYC), summing to 1.7 min.", "r²SCAN+rVV10 single point, 3 runs (spin-polarised): from 10 s (14 atoms, 100 k-points, light settings) to 19 s (7 atoms, 576 k-points) on 16 vCPUs (AMD EPYC), summing to 45 s.", "r²SCAN+rVV10 relaxation, 2 runs (7 atoms, 245 k-points, spin-polarised): 12 s (2 steps) and 18 s (6 steps) on 16 vCPUs (AMD EPYC).", "r²SCAN+rVV10 single point with band energies, 3 runs (7 atoms, 576 k-points, spin-polarised): from 13 s (bands at 15 k-points) to 24 s (bands at 168 k-points) on 16 vCPUs (AMD EPYC), summing to 55 s.", "Together these used 42 vCPU-minutes."]}}